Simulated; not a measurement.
{"formula": "P2Te2O9", "space_group": "Cc", "property": "point defect", "of": {"defect": "interstitial H"}, "method": {"name": "r²SCAN supercell at one k-point, searched from several starting structures in PBEsol, corrected for its size, and set against HSE06's band edges", "program": "VASP 6.6.1, with our DFT code for the band edges and the permittivity, and pydefect 0.10.1 for the correction", "known_error": "Hydrogen's levels were 0.07 eV from measured ones on average in eight semiconductors, though in wide gaps it came out deep where a shallow state is also seen; formation energies were 0.5 eV off for Schottky and Frenkel pairs, nearly all in halides, and a like calculation of neutral oxygen vacancies was 0.8 eV off."}, "notes": ["Charges from +1 to −1 were calculated, in a supercell of 78 atoms whose images lie 10.6 Å apart. There, at one mean-value k-point, away from Γ, VASP relaxed ten defect structures with PBEsol, and then, with r²SCAN, the best at each charge that the defect held. A relaxation stops, often at its first step in the second functional, once it is predicted to gain under 4 meV more in the first or 8 meV in the second, and that gain is counted. One that runs out of steps may have up to 50 meV left. The size correction (after Kumagai and Oba) uses a static permittivity of 12.9 to 19.0 by axis.", "Only its likeliest places were calculated, so a lower one may have been missed. Only the nearest neighbours are listed, so longer bonds may be left out. HSE06 often makes so wide a gap too narrow, by a few tenths of an eV or, in the widest, by over 2 eV, so levels may lie further from one edge or both than is given, and one just inside the true gap may be missed. The edges' error also passes into the formation energies of charged states, and of those with a shallow or localised carrier.", "The remaining notes are on the crystal's structure and ground state.", "The gap in r²SCAN is typically 20 to 30% too narrow, by our tests.", "With spin–orbit coupling a gap in r²SCAN is usually too narrow, so it needn't be nearer the real one than the gap without."], "caution": "Some of these results are doubtful; see the notes after them.", "values": {"host_band_gap_eV": 5.07, "stable_charges": [1, -1], "transition_levels": [{"charges": "+1/-1", "above_valence_band_eV": 3.61, "below_conduction_band_eV": 1.46}], "formation_energy_with_fermi_level_at_valence_band_top_eV": {"+1": -1.88, "0": 2.13, "-1": 5.35}, "formation_energy_with_fermi_level_in_mid_gap_eV": 0.66, "growth_for_these_energies": {"favours_the_defect": "most", "chemical_potentials_from_elements_at_0_K_eV": {"H": -0.78}, "in_equilibrium_with": ["elemental Te", "solid (H₃PO₄)₂·H₂O from the Materials Project"]}, "capture_of_a_carrier": {"charge_before": -1, "captures": "hole", "zero_phonon_line_eV": 3.21, "relaxation_energy_eV": 1.97, "mean_phonon_energy_meV": null, "huang_rhys_factor": null, "classical_barrier_to_nonradiative_capture_eV": null, "emission_peak_if_radiative_eV": 1.24, "emission_width_at_300_K_eV": 0.84}}, "structure": {"cell": {"a": 5.373, "b": 13.675, "c": 9.606, "beta": 103.4}, "sites": [["P", "4a", 0, 0.0971, 0], ["P", "4a", 0.0588, 0.1832, 0.5913], ["Te", "4a", 0.0252, 0.4697, 0.0574], ["Te", "4a", 0.256, 0.2104, 0.2947], ["O", "4a", 0.0051, 0.2039, 0.9519], ["O", "4a", 0.0103, 0.1909, 0.4268], ["O", "4a", 0.0411, 0.2831, 0.6618], ["O", "4a", 0.0736, 0.0934, 0.1651], ["O", "4a", 0.1932, 0.0352, 0.9415], ["O", "4a", 0.2297, 0.4455, 0.4416], ["O", "4a", 0.3296, 0.1407, 0.6469], ["O", "4a", 0.3566, 0.3842, 0.1314], ["O", "4a", 0.4754, 0.1082, 0.3872]], "relaxed_in": "r²SCAN", "starting_structure": "a measured one from the Crystallography Open Database"}, "ground_state": {"method": "r²SCAN", "program": "our DFT code", "energy_above_hull_meV_per_atom": 0, "magnetic_order": "none"}, "notes_on_the_results": {"notes": ["Aligned by the mean electrostatic potential, HSE06's valence-band top lies 0.60 eV below r²SCAN's, and its conduction-band bottom 0.32 eV above r²SCAN's, whose gap is 4.15 eV with the supercell's settings. These values leave out spin–orbit coupling, which narrows the ground state's gap by 0.14 eV. Unless it is said below, a deep level stays put while those edges move, so its depth changes by that edge's shift.", "The level (+1/−1) takes more than one electron at once (negative U), and there the charge 0 lies 0.40 eV higher.", "At a charge of +1, it has 1 O at 1.00 Å. At a charge of −1, it has 1 Te at 1.70 Å.", "From H₂ gas at 1000 K and 1 bar, whatever else that would form, H⁺ costs −1.95 eV with the Fermi level at the valence-band top.", "At a charge of −1 the defect can capture a hole from the valence-band top, which frees 3.21 eV. The atoms then rearrange, by 9.6 amu^½ Å in mass-weighted distance, and give 1.97 eV to phonons, so the emission peaks at 1.24 eV. Of that relaxation, 0.35 eV is the correction for the cell's size, mostly for the ions' polarisation beyond it. The motion and its forces are only those within the cell. An atom moves by 1.5 Å or more, so that distance is too long if a like site lies nearer. By the forces that set off that motion, the phonons' mean energy is 46 meV, and so the Huang–Rhys factor is 43. That makes the band 0.71 eV wide at half its height in the cold, and 0.84 eV at 300 K. The two states' parabolas cross 0.19 eV up, which is the classical barrier to capture without light. Any error in HSE06's gap passes into these energies. This capture is at the level (0/−1), 3.21 eV above the valence-band top and 1.86 eV below the conduction-band bottom. That isn't among the levels above, since the state at a charge of 0 misses being stable by 0.40 eV where it comes nearest. In that state, with one unpaired electron and 66% of the atoms' spin on one Te, it has 1 O at 1.01 Å. One pair of parabolas doesn't describe so long a move, so the phonons' energy, the Huang–Rhys factor and the barrier can't be trusted. The hole is taken from its band's edge, though by this method it first traps itself in this crystal, by 0.86 eV, which would lower the zero-phonon line by as much. In our tests in GaN, this method's emission peaks were 0.15 to 0.9 eV too low.", "H₂ and O₂ are taken as no richer than at 1000 K and 1 bar, and all else is at 0 K. Steam and hydrogen's other gaseous compounds are counted only as solids at 0 K, so in a crystal that hydrogen reduces easily the true formation energy is higher. With the Fermi level less than 1.88 eV above the valence-band top its energy is below zero, so it would form until it had pushed the Fermi level back."]}, "run_times": {"this_property": ["Our DFT code, r²SCAN single point (26 atoms, 30 k-points): 17 s on 4 vCPUs (AMD EPYC).", "Our DFT code, HSE06 single point with band energies (26 atoms, 20 k-points, bands at 2 k-points): 90 s on 16 vCPUs (AMD EPYC).", "Our DFT code, r²SCAN single point with band energies (26 atoms, 75 k-points, bands at 4 k-points): 15 s on 16 vCPUs (AMD EPYC).", "Our DFT code, r²SCAN DFPT Γ-point phonons, permittivity and Born charges with their ground state (26 atoms, 30 k-points, further k-points of its own for the field's response): 74 s on 16 vCPUs (AMD EPYC).", "pydefect, finite-size charge corrections, 11 runs: 2 s each on 4 vCPUs (AMD EPYC), summing to 22 s.", "Its runs, timed or not, include those on the perfect crystal, and any on an element, but not those behind its hull of competing phases."]}}